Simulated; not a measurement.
{"formula": "K4Nb6O17", "space_group": "Pnma", "property": "relaxed structure and ground state", "method": {"name": "LDA", "program": "dft", "in_general": "The crystal is relaxed with density functional theory in a plane-wave PAW code, using LDA, the local density approximation, with spin. DFT starts from a learned potential's guess (PET-MAD or PET-OMat) where that lies near the starting structure, and from the starting structure too where the guess goes far. A few collinear magnetic orders are tried wherever a moment survives, and the relaxation keeps the starting symmetry unless such an order lowers it. All this is at 0 K, for perfectly ordered crystals, without zero-point energy, spin–orbit coupling, a Hubbard U or long-range dispersion forces.", "caveats": ["Its PAW files were made for PBE, and in tests two programs' LDA formation energies typically differed by 0.01 eV per atom, and by 0.02 in oxides."]}, "structure": {"cell": {"a": 32.23, "b": 7.763, "c": 6.388}, "sites": [["K", "4c", 0.0195, 0.25, 0.2282], ["K", "4c", 0.086, 0.25, 0.6639], ["K", "4c", 0.2167, 0.25, 0.3446], ["K", "4c", 0.28, 0.25, 0.8452], ["Nb", "4c", 0.4048, 0.25, 0.3548], ["Nb", "4c", 0.453, 0.25, 0.8101], ["Nb", "8d", 0.1255, 0.0067, 0.2323], ["Nb", "8d", 0.1759, 0.0018, 0.7899], ["O", "4c", 0.0063, 0.25, 0.6288], ["O", "4c", 0.1197, 0.25, 0.2085], ["O", "4c", 0.1714, 0.25, 0.7748], ["O", "4c", 0.3415, 0.25, 0.281], ["O", "4c", 0.3812, 0.25, 0.692], ["O", "4c", 0.4296, 0.25, 0.0995], ["O", "4c", 0.4559, 0.25, 0.5047], ["O", "8d", 0.0666, 0.5112, 0.302], ["O", "8d", 0.1088, 0.5111, 0.9076], ["O", "8d", 0.1484, 0.0047, 0.4979], ["O", "8d", 0.1803, 0.5047, 0.0918], ["O", "8d", 0.2276, 0.5272, 0.7016]], "relaxed_in": "LDA", "starting_structure": "a measured one from the Crystallography Open Database", "before_relaxation": {"space_group": "Pna2_1", "cell": {"a": 33.21, "b": 6.46, "c": 7.83}, "sites": [["K", "4a", 0.0214, 0.2052, 0], ["K", "4a", 0.0819, 0.6661, 0.0043], ["K", "4a", 0.2177, 0.3547, 0.0033], ["K", "4a", 0.2209, 0.3489, 0.5058], ["Nb", "4a", 0.0499, 0.3198, 0.4928], ["Nb", "4a", 0.0954, 0.8631, 0.4925], ["Nb", "4a", 0.1252, 0.2442, 0.7553], ["Nb", "4a", 0.1272, 0.2325, 0.2395], ["Nb", "4a", 0.1741, 0.7941, 0.2464], ["Nb", "4a", 0.1741, 0.7983, 0.7542], ["O", "4a", 0.004, 0.6252, 0.9784], ["O", "4a", 0.0426, 0.017, 0.5188], ["O", "4a", 0.0683, 0.29, 0.24], ["O", "4a", 0.068, 0.3289, 0.7314], ["O", "4a", 0.0737, 0.6126, 0.4762], ["O", "4a", 0.1026, 0.9271, 0.2657], ["O", "4a", 0.1099, 0.9082, 0.7353], ["O", "4a", 0.1169, 0.2186, 0.9975], ["O", "4a", 0.1209, 0.1888, 0.4943], ["O", "4a", 0.1445, 0.5024, 0.7411], ["O", "4a", 0.1536, 0.4838, 0.2353], ["O", "4a", 0.1561, 0.777, 0.5152], ["O", "4a", 0.1676, 0.7673, 0.0042], ["O", "4a", 0.1783, 0.0952, 0.7489], ["O", "4a", 0.1902, 0.0843, 0.2451], ["O", "4a", 0.2219, 0.7217, 0.7111], ["O", "4a", 0.2279, 0.7214, 0.268]]}}, "values": {"volume_Å3_per_atom": 14.8, "density_g_per_cm3": 4.1, "formation_energy_eV_per_atom": -2.87, "band_gap_eV": 2.92, "least_direct_gap_eV": 2.93, "magnetic_order": "none"}, "measured": ["The calculation began from the structure of COD 1001842 (Gasperin and Bihan, Journal of Solid State Chemistry, 1982, doi:10.1016/0022-4596(82)90251-1)."], "notes_on_the_results": {"notes": ["Relaxed K₄Nb₆O₁₇: space group Pnma, 108 atoms in the primitive cell, 14.80 Å³ per atom, 4.10 g/cm³", "The crystal began in space group Pna2_1 with 108 atoms in the primitive cell, and ended within 0.03 Å of this higher symmetry.", "Neighbours: K1 has 5 O (4 at 2.53 to 2.59 and 1 at 3.10 Å) [1 more O at 3.23 Å]. K2 has 9 O at 2.58 to 3.14 Å [1 more O at 3.65 Å]. K3 has 10 O at 2.65 to 3.24 Å. K4 has 11 O at 2.81 to 3.53 Å [3 more O at 4.09 to 4.11 Å]. Nb1 and Nb3 have 6 O at 1.82 to 2.28 Å [NbO₆ octahedron, uneven bonds, angles 76 to 105°]. Nb2 has 6 O (5 at 1.76 to 2.00 and 1 at 2.43 Å) [NbO₆ octahedron, uneven bonds, angles 72 to 109°]. Nb4 has 6 O at 1.77 to 2.29 Å [NbO₆ octahedron, uneven bonds, angles 73 to 104°]. O1 has 1 Nb at 1.76 Å and 2 K at 2.58 and 2.59 Å. O2 and O10 have 2 Nb at 1.85 to 2.07 Å (166 to 178° apart) and 3 K at 2.97 to 3.24 Å. O3 has 2 Nb at 1.93 Å (170° apart) and 3 K (1 at 2.84, 1 at 3.11 and 1 at 3.53 Å). O4 has 3 Nb (2 at 2.04 and 1 at 2.09 Å). O5 has 4 Nb (2 at 2.02, 1 at 2.28 and 1 at 2.43 Å, the nearest two 161° apart). O6 has 2 Nb at 1.82 and 2.00 Å (176° apart) and 1 K at 3.10 Å. O7 has 2 Nb at 1.90 and 1.95 Å (117° apart) and 1 K at 2.53 Å. O8 has 2 Nb at 1.96 Å (113° apart) and 2 K at 2.58 and 3.14 Å. O9 has 3 Nb (1 at 1.94, 1 at 2.15 and 1 at 2.29 Å) and 1 K at 2.66 Å. O11 has 2 Nb at 1.93 and 1.98 Å (113° apart) and 2 K at 2.81 Å. O12 has 1 Nb at 1.77 Å and 4 K at 2.65 to 3.15 Å. The shortest Nb–Nb distance is 3.26 Å, K–K 3.51 Å and K–Nb 3.57 Å.", "DFT ends in this structure both from the starting structure and from a learned potential's guess.", "Formation energy: −2.870 eV per atom, from bcc K (space group Im-3m), bcc Nb (space group Im-3m) and O₂ molecules.", "Magnetism: no moments survive from a start with parallel spins.", "Band gap (LDA): 2.92 eV, indirect, from a point near k = (0, 0, 0.17) to Γ. At their nearest, the two edges' k-points lie 0.16 Å⁻¹ apart. The least direct gap is 2.93 eV, at Γ. Here k is in the reciprocal axes of the conventional cell."]}, "run_times": {"this_calculation": ["The learned potential PET-MAD, first guess at the structure, which DFT may not use (108 atoms): 39 s on 4 vCPUs (AMD EPYC).", "LDA single point, 3 runs (108 atoms): from 82 s to 2.0 min (both of those: 12 k-points, spin-polarised) on 16 vCPUs, summing to 4.8 min.", "LDA relaxation, 2 runs (108 atoms): 81 s (9 k-points, 7 steps) and 2.9 min (12 k-points, 12 steps) on 16 vCPUs.", "LDA single point with band energies, 2 runs (108 atoms, 12 k-points): 46 s (bands at 16 k-points) and 51 s (bands at 26 k-points) on 16 vCPUs (AMD EPYC).", "Together these used 2.9 vCPU-hours."]}}